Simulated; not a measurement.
{"property": "binding energies and charge levels of a defect pair", "host": "α-quartz SiO₂", "formula": "SiO2", "space_group": "P3_221", "defect": "Ga on a site of Si next to N on a site of O", "symbol": "Ga_Si–N_O", "method": "The defects' values and the gaps are calculated by DFT, and not measured. The main ones are the hybrid HSE06's, with PBE0's and r²SCAN's beside them where those were obtained. The program is the DFT code, a plane-wave PAW code, at 420 eV, with one mean-value k-point in each supercell. In every functional the cell is held at r²SCAN's lattice, and the host's sites and the distances between them are r²SCAN's. At each charge r²SCAN relaxed many starts in the small cell (sites, bonds made or broken, spins and random moves), and the best of those in the main cell. HSE06 then relaxed the best few at the charges that might be stable, with further starts where a carrier might settle on one atom. PBE0, whose gap is wider, relaxed HSE06's lowest states again. Charged cells have Kumagai and Oba's correction (Phys. Rev. B 89, 195205), by our own code, with the static permittivity. Band edges are the perfect crystal's in the same functional, a hybrid's from a coarse mesh plus r²SCAN's change to a fine one, and they aren't shifted to the measured gap. As a check of the size, r²SCAN's lowest structures were relaxed again in the large cell. There is no spin–orbit coupling, dispersion term or vibrational energy. Each run's spin is collinear and fixed. Open shells with no net spin were tried only on dangling bonds in a covalent crystal, or where some moments had turned over by themselves. Holes on separate anions were mostly tried only with parallel spins, so their net spin is undecided.", "known_error": "Against 60 measured levels of pairs, most of them in Si and none a deep one in an oxide, this method's HSE06 missed by 0.09 eV on average and by at most 0.42, so close levels or spins may be in the wrong order, and 14 of the 60 came out metastable or at or beyond a band's edge. Against 18 measured binding energies HSE06 missed by 0.21 eV on average and by at most 0.74, nearly always binding too strongly. Other functionals' values weren't checked against measurements. Levels in wide-gap oxides and nitrides are probably less sure, since they move with the share of exact exchange. The large cell moved about 95% of r²SCAN's levels and bindings by 0.09 eV or less, though it tends to move a layered host's further. Searching 61 defects again, with three times the random moves, found a lower state in HSE06 for 5 of them, by 0.2 to 0.5 eV, and at 7 of 183 stable charges.", "definitions": "The two parts are nearest neighbours of their kinds of site, and an interstitial lies beside its partner or on an atom beside it. A binding energy is the separate parts' energy less the pair's, so it's positive where they attract. At a fixed charge the parts share it in the cheapest way that their counted states allow, which may leave a hole (h⁺) or an electron (e⁻) to the crystal. At a given Fermi level each has its own stable charge, and electrons come and go at that level. A neutral defect is the lowest of its neutral state and its charged ones with their carriers given to the crystal, at the band's edge or self-trapped. Each charge has the lowest sites, shape and spin that were found for it, so a level may join states on unlike sites. Levels are thermodynamic. Stable charges, structures and unlabelled values are HSE06's. A level at or just beyond an edge is of a localised state, and may lie inside the real gap, above all where HSE06's is too narrow. Another functional's values are for the same charges, from its own valence band, and may lie outside its own gap. They're left out where no such state was obtained in it, or its lowest isn't counted. A state isn't counted if a carrier has over 30% of its weight spread on the far half of the atoms, so shallow, hydrogen-like levels are missing, and such a donor or acceptor shows as charged across the gap. Nor is one in which the host breaks down at an extreme charge, by joining its anions with more holes than the parts bring or by further atoms leaving their sites, though most that have a milder charge's shape do count, as do most pairs with v_O at +2. Such states weren't searched in full. A state's energy is its cell's less the perfect cell's, with its electrons exchanged at the valence band's top and no reservoir for its atoms. Its nearest atoms are in Å from its middle. An atom's moment is the spin in its share of the cell, which can be a neighbour's dangling bond's. A small v is a vacancy.", "notes_with_values_in_HSE06_unless_they_name_another_method": ["Some of these results are doubtful; see the notes after them."], "band_gap_eV": {"HSE06": 7.78, "PBE0": 8.55, "r2SCAN": 6.6}, "binding_energies": {"at_fixed_charge": [{"reaction": "Ga_Si(+1) + N_O(+1) + h⁺ → Ga_Si–N_O(+3)", "doubt": "Undecided, since in HSE06 it would move by +0.6 eV with the rearranged states that aren't counted.", "binding_eV": {"HSE06": 4.03}}, {"reaction": "Ga_Si(0) + N_O(+1) → Ga_Si–N_O(+1)", "binding_eV": {"HSE06": 2.25, "PBE0": 2.24, "r2SCAN": 1.72, "r2SCAN_in_the_large_cell": 1.74}}, {"reaction": "Ga_Si(0) + N_O(0) → Ga_Si–N_O(0)", "binding_eV": {"HSE06": 1.7, "PBE0": 1.71, "r2SCAN": 1.41, "r2SCAN_in_the_large_cell": 1.4}}, {"reaction": "Ga_Si(-1) + N_O(0) → Ga_Si–N_O(-1)", "binding_eV": {"HSE06": 0.14, "PBE0": 0.14, "r2SCAN": 0.12, "r2SCAN_in_the_large_cell": 0.12}}, {"reaction": "Ga_Si(-1) + N_O(-1) → Ga_Si–N_O(-2)", "binding_eV": {"HSE06": -1.56, "PBE0": -1.56, "r2SCAN": -1.53, "r2SCAN_in_the_large_cell": -1.53}}], "by_fermi_level_in_HSE06": [{"fermi_level": "the valence band's top", "reaction": "Ga_Si(+1) + N_O(+1) → Ga_Si–N_O(+3) + e⁻", "doubt": "Undecided, since in HSE06 it would move by +0.8 eV with the rearranged states that aren't counted.", "binding_eV": {"HSE06": 4.03}}, {"fermi_level": "mid-gap", "reaction": "Ga_Si(-1) + N_O(-1) → Ga_Si–N_O(-1) + e⁻", "binding_eV": {"HSE06": -0.01}}, {"fermi_level": "the conduction band's bottom", "reaction": "Ga_Si(-1) + N_O(-1) → Ga_Si–N_O(-2)", "binding_eV": {"HSE06": -1.56}}], "between_neutral_defects_in_HSE06": {"binding_eV": {"HSE06": 1.7}, "with_their_carriers_in_the_crystal": []}, "further_apart_in_r2SCAN": {"charge": -2, "about": "Some pairings beyond nearest neighbours, on the nearest pair's kinds of site, each relaxed once at its spin, with no search. A negative energy means that it's bound more strongly.", "pairings": [{"sites_apart_Å": 3.53, "energy_above_the_nearest_pair_eV": {"r2SCAN": -0.69}}, {"sites_apart_Å": 3.53, "energy_above_the_nearest_pair_eV": {"r2SCAN": -0.68}}, {"sites_apart_Å": 3.62, "energy_above_the_nearest_pair_eV": {"r2SCAN": -0.81}}]}}, "stable_charges_in_HSE06": [3, 1, 0, -1, -2], "charge_transition_levels": [{"transition": "(+3/+1)", "above_valence_band_eV": {"HSE06": 0.97, "PBE0": 1.36, "r2SCAN": 0.08, "r2SCAN_in_the_large_cell": 0.13}, "below_conduction_band_in_HSE06_eV": 6.82}, {"transition": "(+1/0)", "above_valence_band_eV": {"HSE06": 1.86, "PBE0": 2.25, "r2SCAN": 0.83, "r2SCAN_in_the_large_cell": 0.86}, "below_conduction_band_in_HSE06_eV": 5.92}, {"transition": "(0/-1)", "above_valence_band_eV": {"HSE06": 2.95, "PBE0": 3.34, "r2SCAN": 2.08, "r2SCAN_in_the_large_cell": 2.09}, "below_conduction_band_in_HSE06_eV": 4.83}, {"transition": "(-1/-2)", "above_valence_band_eV": {"HSE06": 5.44, "PBE0": 5.84, "r2SCAN": 4.55, "r2SCAN_in_the_large_cell": 4.56}, "below_conduction_band_in_HSE06_eV": 2.35}], "levels_of_metastable_charges_between": [{"transition": "(+3/+2)", "above_valence_band_eV": {"HSE06": 1.08, "r2SCAN": 0.12}, "below_conduction_band_in_HSE06_eV": 6.7}, {"transition": "(+2/+1)", "above_valence_band_eV": {"HSE06": 0.85, "r2SCAN": 0.03}, "below_conduction_band_in_HSE06_eV": 6.93}], "parts_alone": {"Ga_Si": {"stable_charges_in_HSE06": [1, 0, -1], "charge_transition_levels": [{"transition": "(+1/0)", "above_valence_band_eV": {"HSE06": 0.15, "PBE0": 0.53, "r2SCAN": -0.18, "r2SCAN_in_the_large_cell": -0.16}, "below_conduction_band_in_HSE06_eV": 7.63}, {"transition": "(0/-1)", "above_valence_band_eV": {"HSE06": 1.38, "PBE0": 1.77, "r2SCAN": 0.79, "r2SCAN_in_the_large_cell": 0.81}, "below_conduction_band_in_HSE06_eV": 6.4}]}, "N_O": {"stable_charges_in_HSE06": [1, 0, -1], "charge_transition_levels": [{"transition": "(+1/0)", "above_valence_band_eV": {"HSE06": 1.32, "PBE0": 1.71, "r2SCAN": 0.52, "r2SCAN_in_the_large_cell": 0.52}, "below_conduction_band_in_HSE06_eV": 6.47}, {"transition": "(0/-1)", "above_valence_band_eV": {"HSE06": 3.74, "PBE0": 4.14, "r2SCAN": 2.9, "r2SCAN_in_the_large_cell": 2.91}, "below_conduction_band_in_HSE06_eV": 4.04}]}}, "states": [{"method": "HSE06", "charge": 3, "stable_for_fermi_levels_eV": [0.0, 0.97], "net_spin_μB": 1, "structure": "One Ga lies between the sites, with 4 O at 1.74 to 2.01 Å. One N lies 0.33 Å from a 2-fold site of O, with 1 O at 1.12 Å and 1 Si at 2.00 Å. One O lies between the sites, with 1 N at 1.12 Å, 3 Si at 2.83 to 3.52 Å and 8 O at 2.84 to 3.50 Å. A 4-fold site of Si is empty, 2.11 Å from the Ga, 1.69 Å from the N and 1.48 Å from the O. A 2-fold site of O is empty, 3.32 Å from the Ga, 2.51 Å from the N and 1.51 Å from the O. The two empty sites are 1.62 Å apart. Its largest moments, in μB, are 0.50 on N and 0.39 on O.", "energy_eV": {"HSE06": -2959.876}, "of_which_Kumagai_Oba_correction_eV": 3.132, "nearest_atoms": ["Ga 1.21 2.08 -0.02", "N -0.05 -1.03 -1.09", "O -0.47 -1.08 -0.05", "O -0.38 1.83 -0.69", "O 1.80 0.57 0.62", "O 1.45 3.79 0.98", "Si 1.33 -2.23 -1.91", "O 2.60 3.14 -1.01", "Si -2.85 0.09 2.04"], "next_state_found": {"method": "HSE06", "higher_by_eV": {"HSE06": 0.2}, "net_spin_μB": 1, "structure": "One Ga lies between the sites, with 4 O at 1.74 to 2.00 Å. One N lies between the sites, with 1 O at 1.15 Å. A 4-fold site of Si is empty, 2.10 Å from the Ga and 1.30 Å from the N. A 2-fold site of O is empty, 3.31 Å from the Ga and 1.49 Å from the N. The two empty sites are 1.62 Å apart. Those two atoms are 3.38 Å apart. Its largest moments, in μB, are 0.74 on N and 0.20 on O."}}, {"method": "HSE06", "charge": 2, "stable_for_fermi_levels_eV": null, "net_spin_μB": 2, "structure": "One Ga lies between the sites, with 4 O at 1.74 to 2.02 Å. One N lies 0.93 Å from a 2-fold site of O, with 1 O at 1.24 Å and 1 Si at 1.95 Å. A 4-fold site of Si is empty, 2.17 Å from the Ga and 1.51 Å from the N. Those two atoms are 3.62 Å apart. Its largest moments, in μB, are 1.35 on N and 0.50 on O.", "energy_eV": {"HSE06": -2958.793}, "of_which_Kumagai_Oba_correction_eV": 1.451}, {"method": "HSE06", "charge": 1, "stable_for_fermi_levels_eV": [0.97, 1.86], "net_spin_μB": 1, "structure": "One Ga lies between the sites, with 3 O at 1.74 to 2.06 Å and 1 N at 1.95 Å. One N lies 0.47 Å from a 2-fold site of O, with 1 O at 1.32 Å, 1 Si at 1.82 Å and 1 Ga at 1.95 Å. A 4-fold site of Si is empty, 1.32 Å from the Ga and 1.35 Å from the N. Those two atoms are 1.95 Å apart. Its largest moments, in μB, are 0.66 on N and 0.27 on O.", "energy_eV": {"HSE06": -2957.941}, "of_which_Kumagai_Oba_correction_eV": 0.381, "nearest_atoms": ["Ga 0.92 -0.15 -0.40", "N -0.84 0.60 0.00", "O -1.18 -0.19 1.00", "O 1.77 0.00 1.11", "O 0.20 -1.60 -1.11", "Si -1.75 1.49 -1.30", "O 2.35 0.30 -1.82"], "next_state_found": {"method": "HSE06", "higher_by_eV": {"HSE06": 0.24}, "net_spin_μB": 1, "structure": "One Ga lies between the sites, with 3 O at 1.74 to 2.25 Å and 1 N at 1.98 Å. One N lies between the sites, with 1 O at 1.32 Å, 1 Si at 1.83 Å and 1 Ga at 1.98 Å. A 2-fold site of O is empty, 1.74 Å from the Ga and 1.01 Å from the N. A 4-fold site of Si is empty, 1.14 Å from the Ga and 1.21 Å from the N. The two empty sites are 1.61 Å apart. Those two atoms are 1.98 Å apart. Its largest moments, in μB, are 0.68 on N and 0.26 on O."}}, {"method": "HSE06", "charge": 0, "stable_for_fermi_levels_eV": [1.86, 2.95], "net_spin_μB": 2, "structure": "One Ga lies 0.37 Å from a 4-fold site of Si, with 3 O at 1.76 to 1.78 Å and 1 N at 2.00 Å. One N lies on a 2-fold site of O, with 1 Si at 1.77 Å and 1 Ga at 2.00 Å. Those two atoms are 2.00 Å apart. Its largest moments, in μB, are 1.81 on N.", "energy_eV": {"HSE06": -2956.081}, "of_which_Kumagai_Oba_correction_eV": 0, "nearest_atoms": ["Ga 0.65 0.31 -0.70", "N -0.65 -0.31 0.70", "O 2.19 0.55 0.12", "Si -2.26 -0.08 1.42", "O 0.42 -1.01 -1.87", "O -0.22 1.80 -1.10"], "next_state_found": {"method": "HSE06", "higher_by_eV": {"HSE06": 0.7}, "net_spin_μB": 0, "structure": "One Ga lies 0.70 Å from a 4-fold site of Si, with 3 O at 1.73 to 2.11 Å and 1 N at 1.84 Å. One N lies 0.60 Å from a 2-fold site of O, with 1 O at 1.52 Å, 1 Si at 1.75 Å and 1 Ga at 1.84 Å. Those two atoms are 1.84 Å apart."}}, {"method": "HSE06", "charge": -1, "stable_for_fermi_levels_eV": [2.95, 5.44], "net_spin_μB": 1, "structure": "One Ga lies on a 4-fold site of Si, with 3 O at 1.81 to 1.82 Å and 1 N at 1.87 Å. One N lies 0.33 Å from a 2-fold site of O, with 1 Si at 1.69 Å and 1 Ga at 1.87 Å. Those two atoms are 1.87 Å apart. Its largest moments, in μB, are 0.90 on N.", "energy_eV": {"HSE06": -2953.132}, "of_which_Kumagai_Oba_correction_eV": 0.319, "nearest_atoms": ["Ga 0.48 0.37 -0.71", "N -0.48 -0.37 0.71", "Si -2.07 0.00 1.14", "O -0.14 1.96 -1.33", "O 2.18 0.65 -0.15", "O 0.44 -0.81 -2.08"]}, {"method": "HSE06", "charge": -2, "stable_for_fermi_levels_eV": [5.44, 7.78], "net_spin_μB": 0, "structure": "One N lies 0.56 Å from a 2-fold site of O, with 1 Si at 1.61 Å and 1 Ga at 1.78 Å. One Ga lies on a 4-fold site of Si, with 1 N at 1.78 Å and 3 O at 1.84 to 1.87 Å. Those two atoms are 1.78 Å apart.", "energy_eV": {"HSE06": -2947.695}, "of_which_Kumagai_Oba_correction_eV": 1.351, "nearest_atoms": ["N -0.32 0.81 -0.20", "Ga 0.32 -0.81 0.20", "Si -1.17 1.07 -1.53", "O 2.08 -0.81 0.75", "O 0.31 -2.15 -1.09", "O -0.60 -1.66 1.58"], "next_state_found": {"method": "HSE06", "higher_by_eV": {"HSE06": 0.05}, "net_spin_μB": 0, "structure": "One Ga lies on a 4-fold site of Si, with 1 N at 1.79 Å and 3 O at 1.85 to 1.86 Å. One N lies 0.44 Å from a 2-fold site of O, with 1 Si at 1.61 Å and 1 Ga at 1.79 Å. Those two atoms are 1.79 Å apart."}}], "search": {"charges_tried": [-4, -3, -2, -1, 0, 1, 2, 3, 4], "r2SCAN_relaxations_in_the_small_cell": 500, "r2SCAN_relaxations_in_the_main_cell": 70, "HSE06_relaxations": 31}, "host_crystal": {"lattice": "relaxed in r²SCAN", "primitive_cell_Å": ["4.9208 0.0000 0.0000", "-2.4604 4.2615 0.0000", "0.0000 0.0000 5.4165"], "atoms_Å": ["Si 2.3079 0.0000 3.6110", "Si -1.1539 1.9987 1.8055", "Si 1.3064 2.2628 0.0000", "O -1.0889 3.1153 2.9720", "O 0.3069 1.7608 1.1665", "O 0.7820 3.6469 4.7775", "O 3.2424 0.6146 2.4444", "O 1.3715 1.1462 4.2499", "O 2.7673 2.5007 0.6389"], "static_permittivity_in_r2SCAN_xx_yy_zz": [4.4, 4.4, 4.6], "supercells": {"small": {"atoms": 72, "nearest_image_Å": 10.1}, "main": {"atoms": 144, "nearest_image_Å": 13, "matrix": [[-2, 1, 0], [-2, -3, 0], [2, 1, 2]], "k_point": [0.23, -0.23, -0.25]}, "large": {"atoms": 288, "nearest_image_Å": 16.9}}}, "notes_on_the_results": {"notes_with_values_in_HSE06_unless_they_name_another_method": ["Ga_Si–N_O(+3) has more of the host's atoms off their sites than at -2, so its further carriers may be held by the rearranged host as much as by the defect.", "Ga_Si–N_O(+3) has a charge correction of 3.1 eV, so its energy is less sure.", "Ga_Si–N_O(+3) fits a point charge poorly, so its correction may be off by 0.2 eV, by a rough estimate.", "Ga_Si–N_O(+3) has a state in which atoms of the host have joined or left their sites, which isn't counted, whether the host or a guest holds the further holes. It would lie under the less positive charges for a Fermi level below 1.25 eV. The state that is given lies 0.56 eV above it.", "Ga_Si–N_O(+4) has a state in which atoms of the host have joined or left their sites, which isn't counted, whether the host or a guest holds the further holes. It would lie under the less positive charges for a Fermi level below 0.82 eV."]}, "run_times": ["search of many r²SCAN relaxations, four at a time, in the small cell, 11 runs (72 atoms): 532 to 1,425 s each on 16 vCPUs (AMD EPYC).", "r²SCAN relaxation, in the main cell, 74 runs: 29 to 302 s each on 8 vCPUs (AMD EPYC, Intel Xeon).", "HSE06 band edges, in the primitive cell (9 atoms): 14 s on 32 vCPUs (AMD EPYC).", "r²SCAN band edges, in the primitive cell, 2 runs (9 atoms): 5 to 16 s each on 32 vCPUs (AMD EPYC).", "HSE06 relaxation, in the main cell, 32 runs: 5 to 24 s each on one H100.", "r²SCAN relaxation, in the large cell: 27 s on 32 vCPUs (AMD EPYC).", "r²SCAN relaxation, in the large cell, 5 runs: 5 to 10 s each on one H100.", "PBE0 relaxation, in the main cell, 6 runs: 5 to 8 s each on one H100.", "PBE0 band edges, in the primitive cell (9 atoms): 12 s on 32 vCPUs (AMD EPYC)."]}